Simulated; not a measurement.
{"formula": "Rb5KO3", "space_group": "P2/m", "property": "band gap", "method": {"name": "HSE06, without phonons or spin–orbit coupling, but for the values that name the coupling", "program": "dft", "known_error": "In our tests on 150 semiconductors to which it gave 1 to 4 eV, HSE06 missed the measured gap by 0.3 eV on average, and was up to about 1 eV too narrow in ionic ones."}, "notes": ["Coordinates of k are in the reciprocal axes of the conventional cell."], "caution": "The crystal's structure or ground state is in some doubt; see the notes after the results.", "values": {"band_gap_eV": 2.79, "gap_type": "indirect", "valence_top_at": "zone-boundary point k = (0, 0.5, 0.5)", "conduction_bottom_at": "Γ", "least_direct_gap_eV": 2.83, "least_direct_gap_at": "Γ", "band_gap_with_spin_orbit_eV": 2.79}, "structure": {"cell": {"a": 6.64, "b": 4.685, "c": 14.094, "beta": 90}, "sites": [["Rb", "2m", 0.2582, 0, 0.83], ["Rb", "2m", 0.242, 0, 0.1682], ["Rb", "2m", 0.2507, 0, 0.5016], ["Rb", "2n", 0.2332, 0.5, 0.3355], ["Rb", "2n", 0.2505, 0.5, -0.0012], ["K", "2n", 0.2668, 0.5, 0.6657], ["O", "1a", 0, 0, 0], ["O", "1h", 0.5, 0.5, 0.5], ["O", "2m", 0.0203, 0, 0.6663], ["O", "2n", 0.5054, 0.5, 0.8282]], "relaxed_in": "r²SCAN+rVV10", "starting_structure": "a calculated one from the Alexandria database"}, "ground_state": {"method": "r²SCAN+rVV10", "program": "dft", "energy_above_hull_meV_per_atom": 7, "band_gap_eV": 1.8, "magnetic_order": "none"}, "notes_on_the_results": {"notes": ["Spin–orbit coupling doesn't change the gap in r²SCAN on this structure, and so is taken not to change HSE06's.", "The remaining notes are on the crystal's structure and ground state.", "The crystal's relaxation moved far from the starting structure."]}, "run_times": {"this_property": ["HSE06 single point with band energies (18 atoms, 30 k-points, bands at 6 k-points): 30 s on 16 vCPUs (Intel Xeon).", "r²SCAN single point (18 atoms, 24 k-points): 21 s on 4 vCPUs (Intel Xeon).", "r²SCAN single point (18 atoms, 100 k-points): 6 s on 16 vCPUs (AMD EPYC).", "r²SCAN single point with band energies (18 atoms, 24 k-points, bands at 69 k-points): 17 s on 16 vCPUs (Intel Xeon).", "r²SCAN single point with band energies, 2 runs (18 atoms, 24 k-points): 21 s (bands at 9 k-points) and 32 s (bands at 19 k-points) on 4 vCPUs (Intel Xeon).", "r²SCAN+SOC single point with band energies (18 atoms, 24 k-points, with a search for the band edges over many further k-points): 23 s on 16 vCPUs (Intel Xeon).", "Together these used 25 vCPU-minutes.", "Of these, the runs added for a study of the band edges with spin–orbit coupling (methods run: r²SCAN, r²SCAN+SOC) used 17 vCPU-minutes.", "A calculation may also rest on runs that weren't added for it."]}}